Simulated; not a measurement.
{"formula": "NbTeBr3", "space_group": "P2/c", "property": "refractive index and optical absorption", "method": {"name": "r²SCAN+rVV10 by independent particles, moved to HSE06's gap, without excitons, local fields, phonons or spin–orbit coupling", "program": "dft", "known_error": "In our tests on 54 crystals with direct gaps over 1.2 eV, it missed the refractive index measured below the gap by 3% on average, while Abbe numbers were about a quarter too high, and absorption near the edge was often only half the measured."}, "notes": ["Local fields would lower the index and the absorption most for light polarised perpendicular to its chains. If p, d or f levels of Te form a band edge, spin–orbit coupling mixes them, which can brighten a weak or forbidden transition, though not one that parity forbids, and can shrink the spread between polarisations.", "The onsets share the error of HSE06's gap. We have no test on such crystals, and in our tests on other compounds of early transition metals HSE06 was usually wider than the measured gap, mostly an edge of absorption, by 0.4 to 1.0 eV.", "Coordinates of k are in the reciprocal axes of the conventional cell."], "caution": "Some of these results are doubtful; see the notes after them.", "values": {"refractive_index_at_long_wavelengths": 2.6, "electronic_permittivity": 6.75, "refractive_index_at_589_nm": 2.87, "refractive_index_at_589_nm_by_polarisation": {"along b": 2.71, "nearly perpendicular to the bc plane": 2.73, "at 8° from c": 3.16}, "birefringence_at_long_wavelengths": 0.253, "birefringence_at_589_nm": 0.447, "abbe_number": null, "onset_of_direct_absorption_at_1_per_μm_eV": 1.78, "onset_above_band_gap_eV": 0.24, "onset_of_direct_absorption_at_10_per_μm_eV": 2.66, "direct_absorption_at_589_nm_per_μm": 5.4, "efficiency_of_an_ideal_solar_cell_0.5_μm_thick_by_direct_absorption_percent": 23.1}, "structure": {"cell": {"a": 6.655, "b": 7.164, "c": 12.602, "beta": 97.61}, "sites": [["Nb", "4g", 0.0687, 0.1476, 0.1475], ["Te", "4g", 0.1878, 0.434, 0.3044], ["Br", "4g", 0.1518, 0.1799, 0.5456], ["Br", "4g", 0.2539, 0.047, 0.8037], ["Br", "4g", 0.3613, 0.2847, 0.0615]], "relaxed_in": "r²SCAN+rVV10", "starting_structure": "a calculated one from the Materials Project"}, "ground_state": {"method": "r²SCAN+rVV10", "program": "dft", "energy_above_hull_meV_per_atom": 0, "magnetic_order": "none"}, "notes_on_the_results": {"notes": ["Every transition is moved up by 0.70 eV, which makes the least direct gap 1.68 eV, as in HSE06. The band gap in HSE06 is 1.54 eV, and without phonons nothing is absorbed between the two.", "The transition across r²SCAN+rVV10's least direct gap, at the zone-boundary point k = (0.5, 0.5, 0), is forbidden or nearly so: its Kane energy 2|p|²/m is under 0.01 eV. The first transition at that point whose mean Kane energy is 1 eV or more lies 2.20 eV higher.", "Some polarisation reaches 1 per μm at 1.70 eV, and at 1.84 eV all of them do, a spread of 0.14 eV. The first polarisation lies at 28° from a and the last at 6° from c, 76° apart.", "Up to 9 eV, the mean ε₂, smoothed, has peaks of 1.3 at 2.1 eV, 3.9 at 2.8 eV and 8.4 at 3.5 eV.", "Light of 589 nm lies above the direct gap, so the index there is the real part of a complex one, which we haven't tested and which can change fast with the wavelength. The mean index rises by 0.3177 from 656 to 486 nm, for an Abbe number of 5.9, which doesn't count, since the crystal absorbs at or near those wavelengths.", "Sunlight (AM1.5G) offers 27.6 mA/cm² above the band gap of 1.54 eV, of which a film 500 nm thick on a mirror, with no reflection at its front, absorbs 20.3 by direct transitions. With only the radiative loss of a perfect absorber with that gap, a film's efficiency would be 23.1%.", "The remaining notes are on the crystal's structure and ground state.", "At its size, the gap in r²SCAN+rVV10 is typically 20 to 40% too narrow, by our tests, and can be under half the real one."]}, "run_times": {"this_property": ["HSE06 single point with band energies (20 atoms, 24 k-points, bands at 4 k-points): 39 s on 32 vCPUs (AMD EPYC).", "r²SCAN+rVV10 single point with independent-particle optics, 2 runs (20 atoms, 60 k-points): 27 s (1 k-point for the optics, 52 empty bands) and 7.7 min (125 empty bands) on 16 vCPUs (AMD EPYC).", "Together these used 2.5 vCPU-hours."]}}